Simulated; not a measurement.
{"formula": "BaSrCa2Cu", "space_group": "P4/mmm", "property": "electric field gradients and quadrupole couplings", "method": {"name": "r²SCAN", "program": "dft", "known_error": "These runs use the DFT code's usual PAW data, as the ground state did."}, "notes": ["The gradients are for atoms at rest. Vzz is the tensor's principal value of largest size. A coupling is the size of eQVzz/h, for the isotope's tabulated quadrupole moment Q (Stone, IAEA, INDC(NDS)-0833, 2021).", "The gradients are those of the magnetic state, whose order, uneven filling of the orbitals or slight distortion can give a site a gradient or an asymmetry that the structure's symmetry forbids. Where it makes a site's atoms differ, the largest is given. An NQR line leaves out the hyperfine field of that order, which would split it.", "The remaining notes are on the crystal's structure and ground state.", "r²SCAN can give a metal moments that are too large, or that the real one lacks, and can choose the wrong order."], "caution": "Some of these results are doubtful; see the notes after them.", "structure": {"cell": {"a": 5.906, "c": 6.111}, "sites": [["Ba", "1a", 0, 0, 0], ["Sr", "1c", 0.5, 0.5, 0], ["Ca", "2e", 0, 0.5, 0.5], ["Cu", "1d", 0.5, 0.5, 0.5]], "relaxed_in": "r²SCAN", "starting_structure": "a calculated one from the Alexandria database"}, "values": {"sites": {"Ba": {"Vzz_1e21_V_per_m2": -1.21, "asymmetry": 0.0, "isotope": "137Ba", "quadrupole_coupling_size_MHz": 6.92, "highest_NQR_line_MHz": 3.46}, "Sr": {"Vzz_1e21_V_per_m2": -8.0, "asymmetry": 0.0, "isotope": "87Sr", "quadrupole_coupling_size_MHz": 59.0, "highest_NQR_line_MHz": 9.83}, "Ca": {"Vzz_1e21_V_per_m2": -3.74, "asymmetry": 0.01, "isotope": "43Ca", "quadrupole_coupling_size_MHz": 3.68, "highest_NQR_line_MHz": 0.79}, "Cu": {"Vzz_1e21_V_per_m2": 0.97, "asymmetry": 0.0, "Vzz_axis": "along c (towards a neighbouring Sr)", "isotope": "63Cu", "quadrupole_coupling_size_MHz": 5.16, "highest_NQR_line_MHz": 2.58}}}, "ground_state": {"method": "r²SCAN", "program": "dft", "energy_above_hull_meV_per_atom": null, "magnetic_order": "ferromagnetic"}, "notes_on_the_results": {"notes": ["At Ba, Sr and Ca, a coarser mesh of k-points may change the gradient by up to a quarter, or by 0.04 × 10²¹ V/m² where it is small.", "The remaining notes are on the crystal's structure and ground state.", "We don't give the energy above the hull, which is in doubt."]}, "run_times": {"this_property": ["r²SCAN single point with electric field gradients (5 atoms, 1,764 k-points, spin-polarised): 5.5 min on 4 vCPUs (Intel Xeon).", "r²SCAN single point with electric field gradients on a coarser k-mesh as a check (5 atoms, 864 k-points, spin-polarised): 4.9 min on 4 vCPUs (Intel Xeon).", "Together these used 42 vCPU-minutes."]}}